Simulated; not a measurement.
{"formula": "SrYAuTe2S", "space_group": "Cmcm", "property": "refractive index and optical absorption", "method": {"name": "r²SCAN+rVV10 by independent particles, moved to HSE06's gap, without excitons, local fields, phonons or spin–orbit coupling", "program": "dft", "known_error": "In our tests on 54 crystals with direct gaps over 1.2 eV, it missed the refractive index measured below the gap by 3% on average, while Abbe numbers were about a quarter too high, and absorption near the edge was often only half the measured."}, "notes": ["If p, d or f levels of Au and Te form a band edge, spin–orbit coupling mixes them, which can brighten a weak or forbidden transition, though not one that parity forbids, and can shrink the spread between polarisations.", "The onsets share the error of HSE06's gap. In our tests on 150 semiconductors to which it gave 1 to 4 eV, HSE06 missed the measured gap by 0.3 eV on average, and was up to about 1 eV too narrow in ionic ones.", "The remaining notes are on the crystal's structure and ground state.", "Without spin–orbit coupling, a narrow gap in r²SCAN+rVV10 of a compound of Sb, Te, Hg or Tl can be too wide as well as too narrow."], "caution": "Some of these results are doubtful; see the notes after them.", "structure": {"cell": {"a": 4.285, "b": 14.453, "c": 10.531}, "sites": [["Sr", "4c", 0, 0.273, 0.25], ["Y", "4a", 0, 0, 0], ["Au", "4c", 0, 0.5203, 0.25], ["Te", "8f", 0, 0.3512, 0.5578], ["S", "4c", 0, 0.9234, 0.25]], "relaxed_in": "r²SCAN+rVV10", "starting_structure": "a calculated one from the Open Quantum Materials Database"}, "values": {"refractive_index_at_long_wavelengths": 2.91, "electronic_permittivity": 8.48, "refractive_index_at_589_nm": 3.42, "refractive_index_at_589_nm_by_polarisation": {"along a": 3.48, "along b": 3.55, "along c": 3.24}, "birefringence_at_long_wavelengths": 0.128, "birefringence_at_589_nm": 0.31, "abbe_number": null, "onset_of_direct_absorption_at_1_per_μm_eV": 1.93, "onset_above_band_gap_eV": 0.56, "onset_of_direct_absorption_at_10_per_μm_eV": 2.47, "direct_absorption_at_589_nm_per_μm": 3.2, "efficiency_of_an_ideal_solar_cell_0.5_μm_thick_by_direct_absorption_percent": 17.9}, "ground_state": {"method": "r²SCAN+rVV10", "program": "dft", "energy_above_hull_meV_per_atom": 98, "magnetic_order": "none"}, "notes_on_the_results": {"notes": ["Every transition is moved up by 0.44 eV, which makes the least direct gap 1.47 eV, as in HSE06. The band gap in HSE06 is 1.37 eV, and without phonons nothing is absorbed between the two.", "The transition across r²SCAN+rVV10's least direct gap, at Γ, is weak: its Kane energy 2|p|²/m is 0.21 eV, as a mean over polarisations (0.63 along a, 0.00 along b and 0.00 along c). The first transition at that point whose mean Kane energy is 1 eV or more lies 0.45 eV higher.", "Direct absorption that is under 1 per μm, but can still matter in a thick piece, begins at the least direct gap of 1.47 eV.", "Some polarisation reaches 1 per μm at 1.90 eV, and at 2.09 eV all of them do, a spread of 0.19 eV. By axis, it is first reached at 1.97 eV along a, 1.90 eV along b and 2.09 eV along c.", "Up to 8 eV, the mean ε₂, smoothed by 0.1 eV, has a peak of 12 at 4.4 eV.", "Light of 589 nm lies above the direct gap, so the index there is the real part of a complex one, which we haven't tested and which can change fast with the wavelength. The mean index rises by 0.2044 from 656 to 486 nm, for an Abbe number of 11.9, which doesn't count, since the crystal absorbs at or near those wavelengths.", "Sunlight (AM1.5G) offers 34.0 mA/cm² above the band gap of 1.37 eV, of which a film 500 nm thick on a mirror, with no reflection at its front, absorbs 18.4 by direct transitions. With only the radiative loss of a perfect absorber with that gap, a film's efficiency would be 17.9%.", "Spin–orbit coupling, which is left out, narrows the least direct gap by 0.11 eV, and may move the onsets by as much."]}, "run_times": {"this_property": ["HSE06 single point with band energies (12 atoms, 81 k-points, bands at 5 k-points): 39 s on 16 vCPUs (AMD EPYC).", "r²SCAN+rVV10 single point with independent-particle optics (12 atoms, 120 k-points, 60-point k-mesh for the optics, 157 bands, k·p interpolation between the k-points): 2.1 min on 4 vCPUs (AMD EPYC).", "r²SCAN+rVV10 single point with independent-particle optics (12 atoms, 120 k-points, 1 k-point for the optics, 39 empty bands): 40 s on 4 vCPUs (AMD EPYC).", "Together these used 21 vCPU-minutes."]}}